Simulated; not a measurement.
{"formula": "SrSnB2S6", "space_group": "R-3", "property": "large polarons", "method": {"name": "r²SCAN, by Fröhlich's model and Feynman's solution of it, from the band masses, the Born charges and the vibrations at Γ", "program": "dft", "known_error": "In our tests on six simple semiconductors and halides, the electrons' coupling lay within 20% of the value that follows from measurements in five (listed by Devreese, arXiv:cond-mat/0004497) and was half of it in CuCl (whose measured phonon we took from memory), and holes, edges of d or f bands and compounds of Pb, Bi or Po weren't tested."}, "notes": ["Spin–orbit coupling is left out. Where an edge is made of the levels of Sn, other than s levels, it can change that carrier's mass severalfold, and the other values change with the mass.", "Masses are in electron masses, at the polar phonons' energy from each band edge, and α is the Fröhlich coupling. The model leaves out short-range forces, which can trap a carrier whatever its α.", "Here k is in the reciprocal vectors of the cell that is given.", "The remaining notes are on the crystal's structure and ground state.", "The gap in r²SCAN is typically 20 to 30% too narrow, by our tests."], "caution": "Some of these results are doubtful; see the notes after them.", "values": {"electron_frohlich_coupling": 2.93, "electron_polaron_binding_meV": 68, "electron_polaron_mass_m_e": 1.8, "hole_frohlich_coupling": 2.82, "hole_polaron_binding_meV": 66, "hole_polaron_mass_m_e": 1.8, "mean_longitudinal_polar_phonon_meV": 23}, "structure": {"cell": {"a": 6.119, "c": 20.93}, "sites": [["Sr", "3a", 0, 0, 0], ["Sn", "3b", 0, 0, 0.5], ["B", "6c", 0, 0, 0.2339], ["S", "18f", 0.019, 0.3045, 0.2393]], "relaxed_in": "r²SCAN", "starting_structure": "a calculated one from the Open Quantum Materials Database"}, "ground_state": {"method": "r²SCAN", "program": "dft", "energy_above_hull_meV_per_atom": 85, "magnetic_order": "none"}, "notes_on_the_results": {"notes": ["ε∞ is 5.77 and ε₀ is 14.3, and 1/ε∞ − 1/ε₀, as a mean over directions, is 0.106. The longitudinal polar modes that screen most lie between 8 and 105 meV. One mean stands for them only roughly.", "Electrons, at the zone-boundary point k = (0, 0, 1.5): the conductivity mass is 0.89, and α uses ⟨√m⟩² = 1.0. Summed over the polar modes, α is 2.93, and with a mean phonon of 22 meV the length √(ħ/2mω) is 13.0 Å. The polaron is bound by 68.0 meV, and its mass is 1.8. By direction and band, the masses run from about 0.66 to 3.2 or more, so one mass stands for them only roughly.", "Holes, at Γ: the conductivity mass is 0.96, and α uses ⟨√m⟩² = 0.97, over 2 bands. Summed over the polar modes, α is 2.82, and with a mean phonon of 22 meV the length √(ħ/2mω) is 13.3 Å. The polaron is bound by 65.9 meV, and its mass is 1.8. The bands' mixing, which is left out, would make the polaron heavier. By direction and band, the masses run from about 0.40 to 2.4 or more, so one mass stands for them only roughly. Another valley at a point near k = (0.61, −0.22, 0.23), 0.10 eV further from the gap, is left out.", "With so narrow a calculated gap, ε∞ and a light band's mass can be far off, and the polarons' values with them."]}, "run_times": {"this_property": ["r²SCAN DFPT Γ-point phonons, permittivity and Born charges with their ground state (10 atoms, 81 k-points, further k-points of its own for the field's response): 24 s on 16 vCPUs (AMD EPYC).", "r²SCAN DFPT Γ-point phonons with their ground state (10 atoms, 245 k-points): 47 s on 16 vCPUs (Intel Xeon).", "r²SCAN single point with band energies, 5 runs (10 atoms, 50 k-points): from 5 s (bands at 15 k-points) to 14 s (bands at 77 k-points) on 4 vCPUs (Intel Xeon), summing to 46 s.", "Together these used 22 vCPU-minutes."]}}